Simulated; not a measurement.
{"formula": "Fe3Co", "space_group": "Imma", "property": "Bader charges", "method": {"name": "r²SCAN, with Bader's analysis of the density", "program": "our DFT code", "known_error": "In our tests on over 100 crystals, our DFT code's and VASP's mean charges of an element differed by 0.01 e in the median, and by about 0.3 e at most, in perchlorates, where our DFT code's match a calculation with all the electrons."}, "notes": ["Sites are numbered by element in the order of the structure's list, and are given only where an element's atoms differ by 0.05 e or more.", "A Bader charge is not an oxidation state: in a salt it's usually smaller, and in an alloy it also counts how the atoms share the space.", "Our own script averages the atoms' charges, and gives any maximum of the density on a bond between two like atoms of a non-metal or metalloid to those atoms.", "Electrons between the atoms, as in an electride, count as an atom's unless the density has a maximum there.", "The remaining notes are on the crystal's structure and ground state.", "r²SCAN puts the magnetic metals Cr, Fe and Co too low in energy beside many of their compounds, so one that has been made can seem unstable, most of all where that element is among its competing phases.", "r²SCAN can give a metal moments that are too large, or that the real one lacks, and can choose the wrong order."], "caution": "The crystal's structure or ground state is in some doubt; see the notes after the results.", "structure": {"cell": {"a": 2.831, "b": 4.024, "c": 16.12}, "sites": [["Fe", "4e", 0, 0.25, 0.0622], ["Fe", "4e", 0, 0.25, 0.3128], ["Fe", "4e", 0, 0.25, 0.5647], ["Co", "4e", 0, 0.25, 0.8114]], "relaxed_in": "r²SCAN", "starting_structure": "a calculated one from the Alexandria database"}, "values": {"mean_charges_e": {"Fe": 0.07, "Co": -0.2}, "charges_of_unlike_sites_e": {"Fe1": 0.0, "Fe2": 0.13, "Fe3": 0.07}, "mean_basin_volumes_Å3": {"Fe": 11.4, "Co": 11.8}}, "ground_state": {"method": "r²SCAN", "program": "our DFT code", "energy_above_hull_meV_per_atom": 27, "magnetic_order": "ferromagnetic"}, "notes_on_the_results": {"notes": ["The remaining notes are on the crystal's structure and ground state.", "Another structure of this formula, one from the Materials Project in space group P4/mmm, lies 22 meV per atom below the crystal."]}, "run_times": {"this_property": ["Our DFT code, r²SCAN single point with Bader charges (8 atoms, 960 k-points, spin-polarised): 47 s on 16 vCPUs (AMD EPYC)."]}}